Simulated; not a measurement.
{"formula": "ErAu2", "space_group": "I4/mmm", "property": "relaxed structure and ground state", "method": {"name": "PBE", "program": "our DFT code", "in_general": "The crystal is relaxed with density functional theory in our DFT code, a plane-wave PAW code, using PBE, a GGA functional, with spin. DFT starts from a learned potential's guess (PET-MAD or PET-OMat) where that lies near the starting structure, and from the starting structure too where the guess goes far. A few collinear magnetic orders are tried wherever a moment survives, and the relaxation keeps the starting symmetry unless such an order lowers it. All this is at 0 K, for perfectly ordered crystals, without zero-point energy, spin–orbit coupling, a Hubbard U or long-range dispersion forces.", "caveats": ["Holding 4f in the core can leave false steps in formation energy against La and Lu, which keep it in the valence. We haven't measured them in PBE. A frozen 4f shell overstates the lanthanides' contraction. In our r²SCAN tests against measured cells, insulators' volumes were typically 2% too large with Pr or Nd and 1 to 2% too small with Dy to Tm, against 0.5% too large with Y, La or Lu.", "Our PAW files hold the 4f electrons of Er in the core, as those of a trivalent ion, so its 4f moments and levels are left out unless a method treats that shell by name."]}, "notes": ["Er is calculated as trivalent, with its 4f electrons held in the core, so their moment and levels are left out. Its PAW file is pslibrary's, regenerated by Quantum ESPRESSO 7.5's atomic code with an added f projector that was set by agreement with VASP.", "Holding 4f in the core can leave false steps in formation energy against La and Lu, which keep it in the valence. We haven't measured them in PBE. A frozen 4f shell overstates the lanthanides' contraction. In our r²SCAN tests against measured cells, insulators' volumes were typically 2% too large with Pr or Nd and 1 to 2% too small with Dy to Tm, against 0.5% too large with Y, La or Lu."], "values": {"volume_Å3_per_atom": 20.75, "density_g_per_cm3": 14.97, "formation_energy_eV_per_atom": -0.893, "band_gap_eV": 0.0, "magnetic_order_without_4f_moments": "none"}, "structure": {"cell": {"a": 3.717, "c": 9.01}, "sites": [["Er", "2a", 0, 0, 0], ["Au", "4e", 0, 0, 0.3355]], "relaxed_in": "PBE", "starting_structure": "a measured one from the Crystallography Open Database", "before_relaxation": {"space_group": "I4/mmm", "cell": {"a": 3.662, "c": 8.92}, "sites": [["Er", "2a", 0, 0, 0], ["Au", "4e", 0, 0, 0.333]]}}, "measured": ["Measured at an unlisted temperature: a = 3.662 Å and c = 8.920 Å (Atoji, The Journal of Chemical Physics, 1972; COD 1510393). The relaxed volume is 4.1% larger. In the measured cell, the relaxed fractional coordinates put every atom within 0.03 Å of its measured place."], "notes_on_the_results": {"notes": ["Relaxed ErAu₂: space group I4/mmm, 3 atoms in the primitive cell, 20.75 Å³ per atom, 14.97 g/cm³", "Neighbours: Er has 10 Au at 3.02 Å. Au has 5 Au (1 at 2.96 and 4 at 3.05 Å) and 5 Er at 3.02 Å. The shortest Er–Er distance is 3.72 Å.", "Formation energy: −0.893 eV per atom, from hcp Er (space group P6_3/mmc) and fcc Au (space group Fm-3m).", "Magnetism: no moments. No lower state came from starting with parallel spins. Er's 4f moment is left out, since its 4f electrons are held in the core.", "Band gap (PBE): none, so it is a metal. The density of states at the Fermi level, averaged over about 0.1 eV, is 0.35 per eV per atom."]}, "run_times": {"this_calculation": ["Our DFT code, PBE single point, 4 runs (3 atoms): from 2 s (512 k-points, light settings) to 6 s (512 k-points, spin-polarised, light settings) on 4 vCPUs (Intel Xeon), summing to 15 s.", "Our DFT code, PBE relaxation, 2 runs (3 atoms): 10 s (600 k-points, 5 steps) and 37 s (3,888 k-points, 4 steps) on 4 vCPUs (Intel Xeon).", "Our DFT code, PBE single point with band energies (3 atoms, 864 k-points, bands at 336 k-points): 10 s on 4 vCPUs (Intel Xeon).", "Together these used 4.8 vCPU-minutes."]}}